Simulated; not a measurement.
{"formula": "RuS2", "space_group": "Pa-3", "property": "point defect", "of": {"defect": "Cl on S's site"}, "method": {"name": "r²SCAN supercell at one k-point, searched from several starting structures in PBEsol, corrected for its size, and set against HSE06's band edges", "program": "VASP 6.6.1, with our DFT code for the band edges and the permittivity, and pydefect 0.10.1 for the correction", "known_error": "Twenty donors' levels were 0.15 eV from measured ones on average, but the seven deeper than 0.1 eV were 0.4 off and the worst 1.4; formation energies were 0.5 eV off for Schottky and Frenkel pairs, nearly all in halides, and a like calculation of neutral oxygen vacancies was 0.8 eV off."}, "notes": ["Charges from +1 to −1 were calculated, in a supercell of 48 atoms whose images lie 9.8 Å apart. There, at one mean-value k-point, away from Γ, VASP relaxed eight defect structures with PBEsol, and then, with r²SCAN, the best at each charge that the defect held. A relaxation stops, often at its first step in the second functional, once it is predicted to gain under 4 meV more in the first or 8 meV in the second, and that gain is counted. One that runs out of steps may have up to 50 meV left. The size correction (after Kumagai and Oba) uses a static permittivity of 17.5.", "Only the nearest neighbours are listed, so longer bonds may be left out."], "caution": "Some of these results are doubtful; see the notes after them.", "values": {"host_band_gap_eV": 1.73, "stable_charges": [1, 0], "transition_levels": [{"charges": "+1/0", "above_valence_band_eV": 1.43, "below_conduction_band_eV": 0.3}], "formation_energy_with_fermi_level_at_valence_band_top_eV": {"+1": -0.04, "0": 1.39}, "formation_energy_with_fermi_level_in_mid_gap_eV": 0.83, "growth_for_these_energies": {"favours_the_defect": "most", "chemical_potentials_from_elements_at_0_K_eV": {"Cl": -1.2, "S": -1.05}, "in_equilibrium_with": ["Cl₂ gas at 1000 K and 1 bar", "elemental Ru"]}, "unpaired_electrons": {"+1": 0, "0": 1}, "capture_of_a_carrier": {"charge_before": 0, "captures": "hole", "zero_phonon_line_eV": 1.43, "relaxation_energy_eV": 0.19, "mean_phonon_energy_meV": 37, "huang_rhys_factor": 5.1, "classical_barrier_to_nonradiative_capture_eV": 2.0, "emission_peak_if_radiative_eV": 1.24, "emission_width_at_300_K_eV": 0.25}}, "structure": {"cell": {"a": 5.632}, "sites": [["Ru", "4a", 0, 0, 0], ["S", "8c", 0.3879, 0.3879, 0.3879]], "relaxed_in": "r²SCAN", "starting_structure": "a measured one from the Crystallography Open Database"}, "ground_state": {"method": "r²SCAN", "program": "our DFT code", "energy_above_hull_meV_per_atom": 0, "magnetic_order": "none"}, "notes_on_the_results": {"notes": ["Aligned by the mean electrostatic potential, HSE06's valence-band top lies 0.64 eV below r²SCAN's, and its conduction-band bottom 0.23 eV above r²SCAN's, whose gap is 0.86 eV with the supercell's settings. Unless it is said below, a deep level stays put while those edges move, so its depth changes by that edge's shift.", "No negative state was found to be stable in the gap (though the crossing (0/−1) lies only 0.10 eV inside the conduction band).", "At a charge of +1, it has 3 Ru at 2.38 Å and 1 S at 2.46 Å, where S had 1 S at 2.19 Å and 3 Ru at 2.36 Å. At a charge of 0, with one unpaired electron and 39% of the atoms' spin on one S, it has 3 Ru at 2.39 Å and 1 S at 2.62 Å, where S had 1 S at 2.19 Å and 3 Ru at 2.36 Å.", "At a charge of 0 the defect can capture a hole from the valence-band top, which frees 1.43 eV. The atoms then move, by 1.2 amu^½ Å in mass-weighted distance, and give 0.19 eV to phonons, so the emission peaks at 1.24 eV. By the forces that set off that motion, the phonons' mean energy is 37 meV, and so the Huang–Rhys factor is 5.1. That makes the band 0.20 eV wide at half its height in the cold, and 0.25 eV at 300 K. The two states' parabolas cross 2.0 eV up, which is the classical barrier to capture without light. Any error in HSE06's gap passes into these energies. Stiff modes rule the phonons' mean energy, so the Huang–Rhys factor is a lower bound. In our tests in GaN, this method's emission peaks were 0.15 to 0.9 eV too low.", "These numbers aren't settled, and are only for information. With the Fermi level at the valence-band top, the formation energy came out at 3.23 eV at a charge of −1.", "Cl₂ is taken as no richer than at 1000 K and 1 bar, and all else is at 0 K. With the Fermi level less than 0.04 eV above the valence-band top its energy is below zero, so it would form until it had pushed the Fermi level back.", "The remaining notes are on the crystal's structure and ground state.", "An estimate puts this formula's other structure higher. It rests on a stored DFT result in ABINIT's r²SCAN, shifted by a fit to the scale of our DFT code's r²SCAN. Only the shift depends on a structure that a learned potential relaxed.", "At its size, the gap in r²SCAN is typically 20 to 40% too narrow, by our tests, and can be under half the real one."]}, "run_times": {"this_property": ["Our DFT code, r²SCAN single point (12 atoms, 54 k-points): 6 s on 4 vCPUs (AMD EPYC).", "Our DFT code, HSE06 single point with band energies (12 atoms, 5×5×5 k-mesh, bands at 3 k-points): 54 s on 16 vCPUs (AMD EPYC).", "Our DFT code, r²SCAN single point with band energies (12 atoms, 5×5×5 k-mesh, bands at 4 k-points): 6 s on 4 vCPUs (AMD EPYC).", "Our DFT code, r²SCAN DFPT Γ-point phonons, permittivity and Born charges with their ground state (12 atoms, 128 k-points, further k-points of its own for the field's response): 30 s on 16 vCPUs (AMD EPYC).", "pydefect, finite-size charge corrections, 10 runs: 2 to 3 s each on 4 vCPUs (AMD EPYC), summing to 26 s.", "Its runs, timed or not, include those on the perfect crystal, and any on an element, but not those behind its hull of competing phases."]}}